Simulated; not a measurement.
{"formula": "V2OF7", "space_group": "Cm", "property": "magnetic ordering temperature, exchange couplings and magnons", "method": {"name": "r²SCAN+U+rVV10 (U = 1 eV on V) fit to collinear orders' energies, with a classical Monte Carlo", "program": "The DFT code and UppASD 6.0.2", "known_error": "On oxides and fluorides with a U it was mostly too low, and came within a quarter of the measured ordering temperature for 7 of 9 in our first test but only 1 of 11 in a second, where it gave 0.1 to 2 times the measured one, and it was far too high for a ferromagnetic iodide."}, "notes": ["These values belong to the calculated collinear order, which may well not be the real one, and another order would have others.", "The couplings are from the energies of collinear orders, with the relaxed crystal held. 20 runs were made, in cells of up to 40 atoms. The k-meshes have 16 to 36 points.", "The model leaves out anisotropy, which can hold a collinear order against a small gain.", "The Curie–Weiss temperature is much rougher than an ordering temperature, and can have the wrong sign where couplings compete.", "A coupling's neighbours are the number of such pairs that an atom of its first site has, on average.", "With the same couplings, quantum spins S would have mean-field and Curie–Weiss temperatures (S + 1)/S times as large as these classical ones.", "With a U the couplings and magnons may still be too strong. Classical spins order too low, which can hide that in the temperature.", "An element's sites are numbered as they come in the structure.", "The remaining notes are on the crystal's structure and ground state.", "In our tests on five chlorides and bromides, the gap in r²SCAN with a U was up to 1.5 eV too narrow. We have tested no fluoride, whose gap may be several eV too narrow.", "r²SCAN+U+rVV10 can choose the wrong magnetic order, or give one to a crystal that really has none.", "A U can give moments to a compound with one d electron that really has none, as it does the metal SrVO₃, and VO₂, whose ions really pair."], "caution": "Some of these results are doubtful; see the notes after them.", "values": {"curie_temperature_K": null, "mean_field_temperature_K": null, "curie_weiss_temperature_K": -0.76, "model_keeps_the_order": false, "magnon_bandwidth_meV": null, "mean_spins_with_what_they_induce_μB": {"V2": 1.0}, "chief_couplings": [{"pair": "V2–V2", "distance_Å": 5.68, "neighbours": 4, "J_meV": 0.0}, {"pair": "V2–V2", "distance_Å": 5.74, "neighbours": 4, "J_meV": 0.0}, {"pair": "V2–V2", "distance_Å": 5.97, "neighbours": 2, "J_meV": -0.01}, {"pair": "V2–V2", "distance_Å": 6.71, "neighbours": 2, "J_meV": -0.11}, {"pair": "V2–V2", "distance_Å": 7.04, "neighbours": 2, "J_meV": 0.0}, {"pair": "V2–V2", "distance_Å": 9.23, "neighbours": 4, "J_meV": 0.0}]}, "structure": {"cell": {"a": 9.655, "b": 5.97, "c": 7.043, "beta": 135.95}, "sites": [["V", "2a", 0, 0, 0], ["V", "2a", 0.4899, 0, 0.4604], ["O", "2a", 0.1154, 0, 0.3063], ["F", "2a", 0.2363, 0, 0.076], ["F", "2a", 0.6308, 0, 0.391], ["F", "2a", 0.7359, 0, 0.8452], ["F", "4b", 0.4425, 0.269, 0.4855], ["F", "4b", 0.4557, 0.2282, 0.8817]], "relaxed_in": "r²SCAN+U+rVV10 (U = 1 eV on V)", "starting_structure": "a calculated one from the Alexandria database"}, "ground_state": {"method": "r²SCAN+U+rVV10", "program": "dft", "energy_above_hull_meV_per_atom": 74, "magnetic_order": "ferromagnetic", "kind_of_order_is_decided_in_this_method": false}, "notes_on_the_results": {"notes": ["They are fitted to E = −Σ J e·e over pairs of unit vectors, so a positive J favours parallel spins. There are 7 couplings, out to 9.2 Å, which take in those of longer bonds. Of the couplings, 1 is too small to tell from none, and taken as none. The fit misses the energies by 0.00 meV per spin, where those energies span 0.24 meV per spin. One of the orders lies 0.21 meV per spin below the calculated order.", "All of one atom's couplings add up to: V2 −0.20 meV.", "Cooled in UppASD, the model ends in a spiral or canted state, 0.21 meV per spin below this order. In that state the V2–V2 pairs at 5.97 Å that are parallel in this order have a mean cosine of −0.96, and the V2–V2 pairs at 6.71 Å that are parallel in this order have a mean cosine of −1.00.", "In a classical Monte Carlo (UppASD) the cooled state orders at 0.18 K, against 0.88 K in mean field. Since that state isn't the collinear order that was calculated, neither of its temperatures is given as a value. In one direction its order has next to no stiffness, since its layers or chains are hardly coupled or since couplings cancel, and a lone layer or chain of such spins never quite orders. So the Monte Carlo's figure is only an estimate: the temperature at which the order spreads across the finite sample that was simulated, or across one of its layers. Whether and where the real crystal orders would depend on its anisotropy and on quantum fluctuations, which are left out.", "The remaining notes are on the crystal's structure and ground state.", "The crystal's relaxation moved far from the starting structure.", "Another structure of this formula, one from the Materials Project in space group Pc, lies 47 meV per atom below the crystal.", "The magnetic order is undecided, since the lowest states are too close to rank with confidence.", "The gap depends on the order: in r²SCAN+U+rVV10 and on the same k-points, another state, with opposed spins and no net moment, has a gap that is 0.11 eV wider."]}, "run_times": {"this_property": ["r²SCAN+U+rVV10 single point, 20 runs (spin-polarised): from 9 s (20 atoms, 36 k-points) to 26 s (40 atoms, 18 k-points) on 16 vCPUs (AMD EPYC), summing to 5.7 min.", "UppASD, classical Heisenberg Monte Carlo temperature scan with the model's ground state (1 spin and 9 couplings per cell, supercells of some thousands of spins): 17 s on 16 vCPUs (AMD EPYC).", "Together these used 96 vCPU-minutes."]}}